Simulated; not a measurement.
{"formula": "CoGa2S4", "space_group": "I-42m", "property": "lattice thermal conductivity", "of": {"temperature_K": 300}, "method": {"name": "the phonons' Boltzmann equation with three-phonon, four-phonon and isotope scattering but none by spins, and wave-like tunnelling between branches, on forces from r²SCAN", "program": "The DFT code, phono3py 4.13 and FourPhonon 1.3, with our own scripts for the force constants", "known_error": "In our test of r²SCAN near 300 K on 44 crystals that are bonded in three dimensions, it lay typically 13% above single crystals' measured values and 50% above polycrystals', and one in ten was off by a factor of 2. None of those was a metal or a magnet, or held hydrogen."}, "notes": ["The conductivity is a mean over directions, for the perfect lattice as it is at 0 K, whether or not that survives to this temperature.", "The force constants were fitted to the forces in 72 randomly displaced supercells, with Born charges found by perturbation theory with PBEsol+U, on the crystal as relaxed in that, with a U of 3.32 eV on Co.", "The strongest bonds set the cubic forces' share, which says little of a loosely held atom.", "The carriers' medians are weighted by the heat that each mode carries, and that of the free path needn't be the product of the other two. These medians follow whichever modes still carry the heat, so more scattering can raise them.", "Branches are counted from the lowest at each wavevector.", "The phonons' mesh has 1,690 wavevectors, and a listed mode's share of the heat is that of all its equivalent wavevectors together. The modes nearest Γ also stand for the longer waves that the mesh misses, so their shares, and those of the lowest frequencies, depend on the mesh.", "Tunnelling between branches is in the conductivity, and is left out of the shares of the heat and of the medians.", "The grains' walls are taken to scatter every phonon. The values by axis within one grain include tunnelling.", "The crystal is taken as perfectly ordered, and any mixing of its elements on one kind of site, as in a solid solution, would usually lower the conductivity, and greatly if their masses differ widely.", "The heat capacity and the diffusivity too are the vibrations' alone.", "Wavevectors q are in the reciprocal axes of the conventional cell.", "The remaining notes are on the crystal's structure and ground state.", "r²SCAN can choose the wrong magnetic order, or give one to a crystal that really has none."], "caution": "The crystal's structure or ground state is in some doubt; see the notes after the results.", "values": {"conductivity_W_per_m_K": 18, "conductivity_by_axis_W_per_m_K": {"a": 18, "b": 18, "c": 17}, "isotopically_pure_conductivity_W_per_m_K": 18, "conductivity_in_100_nm_grains_W_per_m_K": 7.9, "conductivity_by_axis_within_one_100_nm_grain_W_per_m_K": {"a": 8.6, "b": 8.6, "c": 6.5}, "frequency_below_which_heat_is_carried_in_100_nm_grains_cm-1": {"50%": 74, "90%": 128}, "percent_of_heat_by_the_lowest_three_branches_in_100_nm_grains": 73, "lattice_thermal_diffusivity_mm2_per_s": 10, "isochoric_heat_capacity_MJ_per_m3_K": 1.79, "heat_carriers": {"median_free_path_nm": 140, "median_speed_km_per_s": 2.7, "median_lifetime_ps": 40, "percent_of_heat_capacity_that_carries_half_the_heat": 1.2}, "frequency_below_which_heat_is_carried_cm-1": {"50%": 55, "90%": 110}, "percent_of_heat_by_frequency_cm-1": {"0 to 20": 9, "20 to 40": 27, "40 to 60": 20, "60 to 80": 19, "80 to 100": 12, "100 to 120": 6, "120 to 140": 4, "over 140": 3}, "percent_of_heat_by_branch": {"1": 31, "2": 26, "3": 29, "4": 4, "5": 2, "6": 3, "7 to 21": 5}, "modes_that_carry_the_most_heat": [{"branch": 3, "at": "q = (1/13, 0, 0)", "equivalent_wavevectors": 4, "frequency_cm-1": 23, "speed_km_per_s": 4.6, "lifetime_ps": 290, "percent_of_heat": 3.7}, {"branch": 3, "at": "q = (1/13, 0, 1/5)", "equivalent_wavevectors": 8, "frequency_cm-1": 39, "speed_km_per_s": 4.7, "lifetime_ps": 110, "percent_of_heat": 3.3}, {"branch": 1, "at": "q = (1/13, 0, 1/5)", "equivalent_wavevectors": 8, "frequency_cm-1": 19, "speed_km_per_s": 2.4, "lifetime_ps": 350, "percent_of_heat": 2.6}, {"branch": 3, "at": "q = (0, 0, 1/5)", "equivalent_wavevectors": 2, "frequency_cm-1": 27, "speed_km_per_s": 4.4, "lifetime_ps": 300, "percent_of_heat": 2.4}, {"branch": 1, "at": "q = (1/13, 0, 0)", "equivalent_wavevectors": 4, "frequency_cm-1": 16, "speed_km_per_s": 3.1, "lifetime_ps": 340, "percent_of_heat": 2.1}, {"branch": 2, "at": "q = (1/13, 0, 1/5)", "equivalent_wavevectors": 8, "frequency_cm-1": 28, "speed_km_per_s": 3.5, "lifetime_ps": 100, "percent_of_heat": 1.6}, {"branch": 3, "at": "q = (1/13, 1/13, 1/5)", "equivalent_wavevectors": 8, "frequency_cm-1": 50, "speed_km_per_s": 5.1, "lifetime_ps": 55, "percent_of_heat": 1.6}, {"branch": 3, "at": "q = (1/13, 1/13, 0)", "equivalent_wavevectors": 4, "frequency_cm-1": 38, "speed_km_per_s": 5.2, "lifetime_ps": 100, "percent_of_heat": 1.5}], "heat_capacity_weighted_anharmonic_linewidth_percent_of_frequency": 0.61, "cubic_forces_at_classical_thermal_displacements_percent_of_harmonic": 18, "four_phonon_percent_of_heat_carrying_phonons_scattering": 6, "tunnelling_percent_of_conductivity": 1}, "structure": {"cell": {"a": 5.18, "c": 10.723}, "sites": [["Co", "2a", 0, 0, 0], ["Ga", "4d", 0, 0.5, 0.25], ["S", "8i", 0.2438, 0.2438, 0.3787]], "relaxed_in": "r²SCAN", "starting_structure": "a calculated one from the Alexandria database"}, "ground_state": {"method": "r²SCAN", "program": "dft", "energy_above_hull_meV_per_atom": 6, "magnetic_order": "antiferromagnetic"}, "notes_on_the_results": {"notes": ["The forces are those of the antiferromagnetic state that was calculated, at 0 K. Its spins then have less symmetry than the crystal, so the fit averages the force constants over their domains, and misses the harmonic forces by 1.0%. Heat that the spins carry is left out, and so is their scattering of phonons. That scattering would lower the lattice's part, above all where the spins are disordered. In our test at 300 K, MnF₂, MnO and MnTe, and NiO and Fe₂O₃ with a U, came out at 0.7 to 1.4 times their measured conductivities, but Cr₂O₃ at 3.4 times.", "The conductivity would be 7% higher without four-phonon scattering, and 1% lower in the relaxation-time approximation.", "Our own correction for the longest sound waves, which phono3py's mesh samples poorly, gives 10% of the conductivity.", "By the fitted force constants, the lowest optical mode at Γ is 114 cm⁻¹, moving the atoms mostly perpendicular to c, with 35% of its kinetic energy on S, 33% on Ga and 32% on Co; and the lowest mode of the waves that double the cell, at q = (1/2, 0, 1/2), is 68 cm⁻¹, with 42% of its kinetic energy on Ga, 34% on S and 25% on Co. A mode can be low because its atoms are heavy, so these shares needn't show which atom is held most loosely.", "A separate calculation of its harmonic spectrum, by frozen waves, found no imaginary mode at its own wavevectors.", "The remaining notes are on the crystal's structure and ground state.", "The crystal lies 6 meV per atom above another structure of this formula, one from the Materials Project in space group I-4.", "Without a U, the gap in r²SCAN of a compound with moments on an open d shell can be several times too narrow."]}, "run_times": {"this_property": ["Drawing of randomly displaced supercells: 2 s on 4 vCPUs (AMD EPYC).", "r²SCAN single point, 76 runs (spin-polarised): from 11 s (42 atoms, 8 k-points) to 51 s (70 atoms, 12 k-points) on 16 vCPUs, summing to 31 min.", "PBEsol+U single point, 4 runs (14 atoms, spin-polarised): from 6 s (25 k-points, light settings) to 19 s (30 k-points) on 4 vCPUs, summing to 47 s.", "PBEsol+U single point (14 atoms, 144 k-points, spin-polarised): 12 s on 16 vCPUs (AMD EPYC).", "PBEsol+U search for the lowest filling of the orbitals, 2 runs (14 atoms, 15 k-points, spin-polarised, light settings): 18 to 22 s each on 4 vCPUs (Intel Xeon).", "PBEsol+U relaxation (14 atoms, 30 k-points, spin-polarised, 5 steps): 9 s on 16 vCPUs (AMD EPYC).", "PBEsol+U single point with band energies, 3 runs (14 atoms, 144 k-points, spin-polarised): from 10 s (bands at 11 k-points) to 21 s (bands at 78 k-points) on 16 vCPUs (AMD EPYC), summing to 48 s.", "PBEsol+U DFPT permittivity and Born charges with their ground state (14 atoms, 64 k-points, further k-points of its own for the field's response, spin-polarised): 55 s on 16 vCPUs (AMD EPYC).", "phono3py and FourPhonon, phonon Boltzmann transport with three-phonon scattering and randomly sampled four-phonon processes, after a fit of force constants to given forces (7 atoms, 1,690 three-phonon q-points): 4.6 min on 16 vCPUs (Intel Xeon).", "Together these used 10 vCPU-hours."]}}